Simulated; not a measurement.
{"formula": "Co2FeGa", "space_group": "Fm-3m", "property": "relaxed structure and ground state", "method": {"name": "HSEsol", "program": "dft", "in_general": "The crystal is relaxed with density functional theory in a plane-wave PAW code, using HSEsol, a hybrid of PBEsol with a quarter of exact exchange at short range, with spin. DFT starts from a learned potential's guess (PET-MAD or PET-OMat) where that lies near the starting structure, and from the starting structure too where the guess goes far. A few collinear magnetic orders are tried wherever a moment survives, and the relaxation keeps the starting symmetry unless such an order lowers it. All this is at 0 K, for perfectly ordered crystals, without zero-point energy, spin–orbit coupling, a Hubbard U or long-range dispersion forces. Here r²SCAN relaxes each crystal first and searches its magnetic orders. HSEsol then relaxes it again on a coarser k-mesh, and its energy is corrected to the usual mesh by the change that r²SCAN shows between the two. In HSE06, where we tested it, that leaves an error of about 2 meV per atom in an insulator, and up to 20 in a metal. Where both functionals give a crystal no moments and a gap of over 0.15 eV, and r²SCAN shows that the coarser mesh displaces its structure, that is corrected in the same way.", "caveats": ["In a magnetic alloy or element, HSEsol has several states of the d orbitals, and one of lower symmetry may lie below this one. In our tests in HSE06 one did in four of eight such metals, by 0.04 to 0.21 eV per atom. Opposed spins can themselves lower the symmetry and reach such a state, so the difference between the two orders may be off by as much.", "The hcp Co that was compared keeps the crystal's symmetry. In our tests in HSE06, a state of its d orbitals with lower symmetry lay up to 0.11 eV per atom below that, though still above fcc Co.", "HSEsol keeps HSE06's screening length, which HSE06's authors chose partly by its agreement with 13 solids' measured band gaps."]}, "notes": ["In a magnetic alloy or element, HSEsol has several states of the d orbitals, and one of lower symmetry may lie below this one. In our tests in HSE06 one did in four of eight such metals, by 0.04 to 0.21 eV per atom. Opposed spins can themselves lower the symmetry and reach such a state, so the difference between the two orders may be off by as much.", "HSEsol began from r²SCAN's result, and ran on a coarser k-mesh. Its energy is corrected to the usual mesh by the change that r²SCAN shows between the two, which in a metal leaves it uncertain by 5 to 20 meV per atom.", "The hcp Co that was compared keeps the crystal's symmetry. In our tests in HSE06, a state of its d orbitals with lower symmetry lay up to 0.11 eV per atom below that, though still above fcc Co."], "values": {"volume_Å3_per_atom": 11.3, "density_g_per_cm3": 8.94, "formation_energy_eV_per_atom": -0.276, "band_gap_eV": 0.0, "magnetic_order": "ferromagnetic", "net_spin_moment_μB_per_formula_unit": 5.45, "largest_atomic_spin_moment_μB": 3.18}, "structure": {"cell": {"a": 5.655}, "sites": [["Co", "8c", 0.25, 0.25, 0.25], ["Fe", "4a", 0, 0, 0], ["Ga", "4b", 0.5, 0.5, 0.5]], "relaxed_in": "HSEsol", "starting_structure": "a measured one from the Crystallography Open Database", "before_relaxation": {"space_group": "Fm-3m", "cell": {"a": 5.737}, "sites": [["Co", "8c", 0.25, 0.25, 0.25], ["Fe", "4a", 0, 0, 0], ["Ga", "4b", 0.5, 0.5, 0.5]]}}, "measured": ["Measured at an unlisted temperature: a = 5.737 Å (Buschow et al., Journal of Magnetism and Magnetic Materials 38, 1, 1983; COD 1524168). The relaxed volume is 4.2% smaller."], "notes_on_the_results": {"notes": ["Relaxed Co₂FeGa: space group Fm-3m, 4 atoms in the primitive cell, 11.30 Å³ per atom, 8.94 g/cm³", "Neighbours: Co has 4 Ga at 2.45 Å, 4 Fe at 2.45 Å and 6 Co at 2.83 Å. Fe has 8 Co at 2.45 Å and 6 Ga at 2.83 Å. Ga has 8 Co at 2.45 Å and 6 Fe at 2.83 Å. The shortest Fe–Fe distance is 4.00 Å and Ga–Ga 4.00 Å.", "Formation energy: −0.276 eV per atom, from ferromagnetic fcc Co (space group Fm-3m; HSEsol puts this form 172 meV per atom lower than hcp Co), ferromagnetic bcc Fe (space group Im-3m) and α-Ga (space group Cmce).", "Magnetism: ferromagnetic, with a net moment of 5.45 μB per formula unit (μ₀M = 1.405 T). The moments within atomic spheres, whose radii are about 0.4 of each atom's shortest bond and so grow with it, are Co 1.46, Fe 3.18, Ga −0.11 μB. r²SCAN searched the magnetic orders from nine collinear starts, and its best with opposed spins was then relaxed in HSEsol too. In HSEsol that lies 75 meV per Co or Fe atom above parallel spins, give or take 27 on these k-meshes. In r²SCAN itself, the best order with opposed spins lies 150 meV per Co or Fe atom above parallel spins.", "r²SCAN had relaxed the crystal to 11.40 Å³ per atom.", "Band gap (HSEsol): none, so it is a metal."]}, "run_times": {"this_calculation": ["r²SCAN single point, 15 runs: from 3 s (4 atoms, 9×9×9 k-mesh, light settings) to 39 s (16 atoms, 216 k-points, spin-polarised, light settings) on 4 vCPUs, summing to 3.2 min.", "r²SCAN relaxation, 5 runs (spin-polarised): from 8 s (4 atoms, 9×9×9 k-mesh, 4 steps) to 18 s (8 atoms, 392 k-points, 6 steps) on 4 vCPUs, summing to 70 s.", "r²SCAN relaxation (16 atoms, 210 k-points, spin-polarised, 7 steps): 5 s on one H100 GPU.", "r²SCAN single point, 3 runs (spin-polarised, light settings): from 15 s (4 atoms, 9×9×9 k-mesh) to 1.9 min (8 atoms, 432 k-points) on 4 vCPUs, summing to 2.8 min.", "HSEsol single point, 6 runs (spin-polarised): from 53 s (4 atoms, 8×8×8 k-mesh) to 3.2 min (8 atoms, 256 k-points) on 16 vCPUs (Intel Xeon), summing to 10 min.", "HSEsol relaxation, 2 runs (spin-polarised): 4.0 min (4 atoms, 8×8×8 k-mesh, 5 steps) and 10 min (8 atoms, 256 k-points, 4 steps) on 16 vCPUs (Intel Xeon).", "Together these used 7.1 vCPU-hours and 5 s of an H100."]}}